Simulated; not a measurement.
{"material": "KNb₀.₇₅Sb₀.₂₅O₃/BaTiO₃ on SrTiO₃(001)", "family": "junctions of perovskite oxides", "design": {"substrate": "SrTiO3", "face": "001", "first": "KNb0.75Sb0.25O3", "second": "BaTiO3"}, "junction": "KNb₀.₇₅Sb₀.₂₅O₃/BaTiO₃ on SrTiO₃(001)", "structure": "perovskite", "substrate": "SrTiO₃", "face": "(001)", "method": {"program": "dft", "version": "0.2.0 for most permittivities and relaxations of superlattices", "settings": "PAW at 520 eV. Each layer is relaxed in r²SCAN as a strained bulk crystal. Its band edges are those of a dielectric-dependent hybrid, which is PBE0 with its share of exact exchange set once to the inverse of the layer's electronic permittivity in r²SCAN. r²SCAN adds the shifts from a finer k-mesh and from spin–orbit coupling. The potentials at the atoms of an r²SCAN superlattice line up the two layers, whose middles are held while the interfaces relax, and the barriers are the mean of its two interfaces'."}, "check_against_measurements": {"summary": "The barrier for holes was compared with five measured junctions (Schafranek et al., 2011; Treske et al., 2015; Baniecki et al., 2017; Kim et al., 2019; Hoffmann et al., 2026), which are too few for a verdict. Two of the five are photoemission values that their authors think 0.3 and 0.4 eV too small, and two more junctions were left out since laboratories disagree. Its mean error was 0.58 eV in a value, more than the measured values' mean size of 0.34 eV, and 0.43 eV in a change between two junctions, which beats predicting no change (0.73 eV) only through one of the five. Two barriers calculated as 1.1 eV were measured as 0.16 and 0.30 eV, and one calculated as −0.54 eV as 0.15 eV. HSE06, which hadn't been chosen beforehand, did better on the same five, with 0.37 eV in a value and 0.16 eV in a change. The barrier for electrons did worse than predicting no change, with a mean error of 1.2 eV on six junctions, whose values were derived from valence offsets and gaps, or from tunnelling fits that their authors call underestimates (Kim et al., 2017 and 2019; Cho et al., 2021). Alloys and the gaps are unchecked.", "properties": {"barrier for holes": {"bar": "missed, with too few cases, an error in a change of 0.43 eV, against a bar of 0.35 and 0.73 for predicting no change, and an error in a value of 0.58 eV, against a bar of 0.17", "least_change_taken_as_resolved": "0.75 eV"}}, "failed": {"barrier for electrons": "an error in a change of 0.83 eV, against a bar of 0.13 and 0.27 for predicting no change"}}, "warnings": "An alloy is one small ordered cell, the interfaces are undoped, and the atoms don't vibrate. Whether a layer could be grown, or would relax its strain, separate or take another structure, is untested. Each bulk layer keeps a centre of inversion, so a ferroelectric is calculated unpolarised. The superlattice's free planes can polarise. In five junctions with a titanate, barring their moves in the plane changed the r²SCAN line-up by up to 0.05 eV. Relaxed in the DFT code's r²SCAN, eleven alloys' lattice constants lay from 0.1% below to 0.8% above the interpolated ones, so an alloy's strains can be out by that much. Two B cations in equal amounts are in rock-salt order, whose gap may be far from a random alloy's. The layers share an AO plane at one interface and a BO₂ plane at the other, and the barriers are the mean of the two. Those planes leave no charge even where the cations' valences differ, so any electron gas is left out.", "definitions": "The barrier for electrons is the second layer's conduction edge less the first's, and that for holes is the first's valence edge less the second's. Of the four methods, the last is the result, and the only one that the check against measurements speaks of. The substrate only sets the lattice in the plane. Strain is positive under tension, against a lattice that in an alloy is interpolated linearly between calculated ones.", "barriers_from_the_first_layer_into_the_second_eV": {"r²SCAN": {"electrons": 0.523, "holes": -0.48}, "HSE06": {"electrons": 0.7, "holes": -0.503}, "dielectric-dependent hybrid": {"electrons": 0.556, "holes": -0.691}, "that hybrid with spin–orbit coupling": {"electrons": 0.549, "holes": -0.685}}, "calculated_alignment": "staggered (type II)", "layers": [{"material": "KNb₀.₇₅Sb₀.₂₅O₃", "is_an_ordered_model_of_an_alloy": true, "strains_along_the_cell_vectors_in_the_plane_percent": [-2.06, -2.06], "principal_strains_in_the_plane_percent": [-2.06, -2.06], "strain_along_the_growth_percent": 0.79, "mean_bonds_A": {"Nb–O": 1.972, "Sb–O": 1.971}, "mean_B_O_B_angles_degrees": {"in the plane": 179.9, "across the plane": 180.0}, "electronic_permittivity_r2scan": 4.97, "share_of_exact_exchange": 0.201, "orbitals_of_the_edges_r2scan": {"valence": {"O 2p": 0.999}, "conduction": {"Nb 4d": 1.0}}, "gap_eV": {"r²SCAN": 2.113, "HSE06": 3.026, "dielectric-dependent hybrid": 3.348, "that hybrid with spin–orbit coupling": 3.339}, "structure_before_relaxing_A": {"symbols": ["O", "O", "O", "O", "O", "O", "O", "O", "O", "O", "O", "O", "Nb", "Nb", "Nb", "Sb", "K", "K", "K", "K"], "cell": [[5.524, 0.0, 0.0], [0.0, 5.524, 0.0], [0.0, 0.0, 8.076076]], "positions": [[1.2429, 1.5191, -0.201906], [4.0049, 1.2429, 0.201906], [1.5191, 4.2811, -0.201906], [4.2811, 4.0049, 0.201906], [0.276194, 0.0, 2.019019], [2.485806, 2.762, 2.019019], [1.2429, 1.5191, 4.239944], [4.0049, 1.2429, 3.836132], [1.5191, 4.2811, 4.239944], [4.2811, 4.0049, 3.836132], [-0.276194, 0.0, 6.057057], [3.038194, 2.762, 6.057057], [0.0, 0.0, 0.0], [2.762, 2.762, 0.0], [0.0, 0.0, 4.038038], [2.762, 2.762, 4.038038], [2.762, 0.0, 2.019019], [0.0, 2.762, 2.019019], [2.762, 0.0, 6.057057], [0.0, 2.762, 6.057057]]}, "structure_after_relaxing_A": {"symbols": ["O", "O", "O", "O", "O", "O", "O", "O", "O", "O", "O", "O", "Nb", "Nb", "Nb", "Sb", "K", "K", "K", "K"], "cell": [[5.524, 0.0, 0.0], [0.0, 5.524, 0.0], [3e-06, 0.00018, 8.038849]], "positions": [[1.380288, 1.382622, 8.038934], [4.141558, 1.380292, -0.000123], [1.382445, 4.143888, 8.038971], [4.143715, 4.141558, -8.6e-05], [-0.000121, -6e-06, 2.009444], [2.762171, 2.762052, 2.010572], [1.382253, 1.382103, 4.019332], [4.141986, 1.38234, 4.019534], [1.382017, 4.14184, 4.019314], [4.141751, 4.142077, 4.019516], [5.524124, 0.000186, 6.029404], [2.761832, 2.762128, 6.028277], [-0.0, 0.0, 0.0], [2.762, 2.762, 0.0], [2e-06, 9e-05, 4.019424], [2.762002, 2.76209, 4.019424], [2.762002, 8.7e-05, 2.00522], [1.9e-05, 2.762016, 2.005229], [2.762002, 9.3e-05, 6.033628], [-1.5e-05, 2.762164, 6.033619]]}}, {"material": "BaTiO₃", "is_an_ordered_model_of_an_alloy": false, "strains_along_the_cell_vectors_in_the_plane_percent": [-2.21, -2.21], "principal_strains_in_the_plane_percent": [-2.21, -2.21], "strain_along_the_growth_percent": 1.7, "mean_bonds_A": {"Ti–O": 1.979}, "mean_B_O_B_angles_degrees": {"in the plane": 180.0, "across the plane": 180.0}, "electronic_permittivity_r2scan": 6.0, "share_of_exact_exchange": 0.167, "orbitals_of_the_edges_r2scan": {"valence": {"O 2p": 1.0}, "conduction": {"Ti 3d": 1.0}}, "gap_eV": {"r²SCAN": 2.156, "HSE06": 3.223, "dielectric-dependent hybrid": 3.214, "that hybrid with spin–orbit coupling": 3.203}, "structure_before_relaxing_A": {"symbols": ["O", "O", "O", "O", "O", "O", "O", "O", "O", "O", "O", "O", "Ti", "Ti", "Ti", "Ti", "Ba", "Ba", "Ba", "Ba"], "cell": [[5.524, 0.0, 0.0], [0.0, 5.524, 0.0], [0.0, 0.0, 8.095968]], "positions": [[1.2429, 1.5191, -0.202422], [4.0049, 1.2429, 0.202422], [1.5191, 4.2811, -0.202422], [4.2811, 4.0049, 0.202422], [0.276169, 0.0, 2.023992], [2.485831, 2.762, 2.023992], [1.2429, 1.5191, 4.250406], [4.0049, 1.2429, 3.845562], [1.5191, 4.2811, 4.250406], [4.2811, 4.0049, 3.845562], [-0.276169, 0.0, 6.071976], [3.038169, 2.762, 6.071976], [0.0, 0.0, 0.0], [2.762, 2.762, 0.0], [0.0, 0.0, 4.047984], [2.762, 2.762, 4.047984], [2.762, 0.0, 2.023992], [0.0, 2.762, 2.023992], [2.762, 0.0, 6.071976], [0.0, 2.762, 6.071976]]}, "structure_after_relaxing_A": {"symbols": ["O", "O", "O", "O", "O", "O", "O", "O", "O", "O", "O", "O", "Ti", "Ti", "Ti", "Ti", "Ba", "Ba", "Ba", "Ba"], "cell": [[5.524, 0.0, 0.0], [0.0, 5.524, 0.0], [0.0, 0.0, 8.123792]], "positions": [[1.380992, 1.381013, 8.123798], [4.142992, 1.380987, -5e-06], [1.381008, 4.143013, 8.123798], [4.143008, 4.142987, -5e-06], [5e-06, 1.4e-05, 2.030948], [2.761995, 2.762014, 2.030948], [1.380992, 1.381013, 4.061891], [4.142992, 1.380987, 4.061901], [1.381008, 4.143013, 4.061891], [4.143008, 4.142987, 4.061901], [5.523995, -1.4e-05, 6.092844], [2.762005, 2.761986, 6.092844], [0.0, 0.0, 0.0], [2.762, 2.762, 0.0], [0.0, 0.0, 4.061896], [2.762, 2.762, 4.061896], [2.76201, 2.3e-05, 2.030948], [-1e-05, 2.762023, 2.030948], [2.76199, -2.3e-05, 6.092844], [1e-05, 2.761977, 6.092844]]}}], "superlattice": {"thicknesses_A": {"BaTiO₃": 22.3, "KNb₀.₇₅Sb₀.₂₅O₃": 26.1}, "atoms_held": [1, 3, 6, 8, 11, 14, 17, 20, 23, 26, 29, 31, 34, 36, 39, 42, 45, 48, 51, 53, 56, 59, 63, 66, 70, 73, 76, 79, 82, 85, 89, 92, 95, 98, 102, 105, 108, 111, 115, 118], "structure_before_relaxing_A": {"symbols": ["O", "O", "O", "O", "O", "O", "O", "O", "O", "O", "O", "O", "O", "O", "O", "O", "O", "O", "O", "O", "O", "O", "O", "O", "O", "O", "O", "O", "O", "O", "O", "O", "O", "Ti", "Ti", "Ti", "Ti", "Ti", "Ti", "Ti", "Ti", "Ti", "Ti", "Ti", "Ba", "Ba", "Ba", "Ba", "Ba", "Ba", "Ba", "Ba", "Ba", "Ba", "Ba", "O", "O", "O", "O", "O", "O", "O", "O", "O", "O", "O", "O", "O", "O", "O", "O", "O", "O", "O", "O", "O", "O", "O", "O", "O", "O", "O", "O", "O", "O", "O", "O", "O", "O", "O", "O", "O", "O", "O", "Nb", "Nb", "Nb", "Nb", "Nb", "Nb", "Nb", "Nb", "Nb", "Nb", "Sb", "Sb", "Sb", "K", "K", "K", "K", "K", "K", "K", "K", "K", "K", "K", "K", "K"], "cell": [[5.524, 0.0, 0.0], [0.0, 5.524, 0.0], [1e-05, 0.000585, 48.466687]], "positions": [[1.380992, 1.381013, 6e-06], [1.380992, 1.381013, 8.123798], [1.380992, 1.381013, 16.24759], [4.142992, 1.380987, 8.123787], [4.142992, 1.380987, 16.247579], [1.381008, 4.143013, 6e-06], [1.381008, 4.143013, 8.123798], [1.381008, 4.143013, 16.24759], [4.143008, 4.142987, 8.123787], [4.143008, 4.142987, 16.247579], [5e-06, 5.524014, 2.030948], [5e-06, 5.524014, 10.15474], [5e-06, 5.524014, 18.278532], [2.761995, 2.762014, 2.030948], [2.761995, 2.762014, 10.15474], [2.761995, 2.762014, 18.278532], [1.380992, 1.381013, 4.061891], [1.380992, 1.381013, 12.185683], [1.380992, 1.381013, 20.309475], [4.142992, 1.380987, 4.061901], [4.142992, 1.380987, 12.185693], [4.142992, 1.380987, 20.309485], [1.381008, 4.143013, 4.061891], [1.381008, 4.143013, 12.185683], [1.381008, 4.143013, 20.309475], [4.143008, 4.142987, 4.061901], [4.143008, 4.142987, 12.185693], [4.143008, 4.142987, 20.309485], [5.523995, 5.523986, 6.092844], [5.523995, 5.523986, 14.216636], [2.762005, 2.761986, 6.092844], [2.762005, 2.761986, 14.216636], [2.762005, 2.761986, 22.340428], [0.0, 0.0, -0.0], [5.524, 5.524, 8.123792], [5.524, 5.524, 16.247584], [2.762, 2.762, 8.123792], [2.762, 2.762, 16.247584], [5.524, 5.524, 4.061896], [5.524, 5.524, 12.185688], [5.524, 5.524, 20.30948], [2.762, 2.762, 4.061896], [2.762, 2.762, 12.185688], [2.762, 2.762, 20.30948], [2.76201, 5.524023, 2.030948], [2.76201, 5.524023, 10.15474], [2.76201, 5.524023, 18.278532], [5.52399, 2.762023, 2.030948], [5.52399, 2.762023, 10.15474], [5.52399, 2.762023, 18.278532], [2.76199, 5.523977, 6.092844], [2.76199, 5.523977, 14.216636], [1e-05, 2.761977, 6.092844], [1e-05, 2.761977, 14.216636], [1e-05, 2.761977, 22.340428], [1.380286, 1.382487, 24.350226], [1.380289, 1.382667, 32.389075], [1.380292, 1.382847, 40.427924], [4.141559, 1.380337, 24.350018], [4.141562, 1.380517, 32.388867], [4.141565, 1.380697, 40.427716], [4.141568, 1.380877, 48.466565], [1.382443, 4.143753, 24.350263], [1.382446, 4.143933, 32.389112], [1.382449, 4.144113, 40.427961], [4.143716, 4.141603, 24.350055], [4.143719, 4.141783, 32.388904], [4.143722, 4.141963, 40.427753], [4.143725, 4.142143, 48.466602], [5.52388, 5.524039, 26.359585], [5.523883, 5.524219, 34.398434], [5.523886, 5.524399, 42.437283], [2.762172, 2.762097, 26.360713], [2.762175, 2.762277, 34.399562], [2.762178, 2.762457, 42.438411], [1.382254, 1.382148, 28.369473], [1.382257, 1.382328, 36.408322], [1.38226, 1.382508, 44.447171], [4.141987, 1.382385, 28.369675], [4.14199, 1.382565, 36.408524], [4.141993, 1.382745, 44.447373], [1.382018, 4.141885, 28.369455], [1.382021, 4.142065, 36.408304], [1.382024, 4.142245, 44.447153], [4.141752, 4.142122, 28.369657], [4.141755, 4.142302, 36.408506], [4.141758, 4.142482, 44.447355], [0.000122, 5.524051, 22.340696], [0.000125, 5.524231, 30.379545], [0.000128, 5.524411, 38.418394], [0.000131, 0.000591, 46.457243], [2.761833, 2.762173, 30.378418], [2.761836, 2.762353, 38.417267], [2.761839, 2.762533, 46.456116], [5.524001, 5.524045, 24.350141], [5.524004, 5.524225, 32.38899], [5.524007, 5.524405, 40.427839], [2.762001, 2.762045, 24.350141], [2.762004, 2.762225, 32.38899], [2.762007, 2.762405, 40.427839], [2.762, 2.762, 0.0], [5.524003, 5.524135, 28.369565], [5.524006, 5.524315, 36.408414], [9e-06, 5.524495, 44.447263], [2.762003, 2.762135, 28.369565], [2.762006, 2.762315, 36.408414], [2.762009, 2.762495, 44.447263], [2.762003, 5.524132, 26.355361], [2.762006, 5.524312, 34.39421], [2.762009, 5.524492, 42.433059], [2e-05, 2.762061, 26.35537], [2.3e-05, 2.762241, 34.394219], [2.6e-05, 2.762421, 42.433068], [2.762, 5.523958, 22.34492], [2.762003, 5.524138, 30.383769], [2.762006, 5.524318, 38.422618], [2.762009, 5.524498, 46.461467], [5.523986, 2.762209, 30.38376], [5.523989, 2.762389, 38.422609], [5.523992, 2.762569, 46.461458]]}, "structure_after_relaxing_A": {"symbols": ["O", "O", "O", "O", "O", "O", "O", "O", "O", "O", "O", "O", "O", "O", "O", "O", "O", "O", "O", "O", "O", "O", "O", "O", "O", "O", "O", "O", "O", "O", "O", "O", "O", "Ti", "Ti", "Ti", "Ti", "Ti", "Ti", "Ti", "Ti", "Ti", "Ti", "Ti", "Ba", "Ba", "Ba", "Ba", "Ba", "Ba", "Ba", "Ba", "Ba", "Ba", "Ba", "O", "O", "O", "O", "O", "O", "O", "O", "O", "O", "O", "O", "O", "O", "O", "O", "O", "O", "O", "O", "O", "O", "O", "O", "O", "O", "O", "O", "O", "O", "O", "O", "O", "O", "O", "O", "O", "O", "O", "Nb", "Nb", "Nb", "Nb", "Nb", "Nb", "Nb", "Nb", "Nb", "Nb", "Sb", "Sb", "Sb", "K", "K", "K", "K", "K", "K", "K", "K", "K", "K", "K", "K", "K"], "cell": [[5.524, 0.0, 0.0], [0.0, 5.524, 0.0], [1e-05, 0.000585, 48.466687]], "positions": [[1.365993, 1.365803, 0.006293], [1.380992, 1.381013, 8.123798], [1.38861, 1.3876, 16.242392], [4.142992, 1.380987, 8.123787], [4.135387, 1.387588, 16.242393], [1.366031, 4.157754, 0.006306], [1.381008, 4.143013, 8.123798], [1.388623, 4.136253, 16.242368], [4.143008, 4.142987, 8.123787], [4.135383, 4.136242, 16.242371], [-1.2e-05, 5.523922, 2.126827], [5e-06, 5.524014, 10.15474], [-3.3e-05, 5.524065, 18.230135], [2.762001, 2.761833, 1.951793], [2.761995, 2.762014, 10.15474], [2.761953, 2.762102, 18.316076], [1.390642, 1.390536, 4.070821], [1.380992, 1.381013, 12.185683], [1.370834, 1.38767, 20.296233], [4.13333, 1.39058, 4.070835], [4.142992, 1.380987, 12.185693], [4.153421, 1.387576, 20.296319], [1.390604, 4.133198, 4.070792], [1.381008, 4.143013, 12.185683], [1.370968, 4.136421, 20.296299], [4.133289, 4.133246, 4.070827], [4.143008, 4.142987, 12.185693], [4.15338, 4.136437, 20.296218], [5.524021, 5.52384, 6.148898], [5.523995, 5.523986, 14.216636], [2.761937, 2.761924, 6.082608], [2.762005, 2.761986, 14.216636], [2.761979, 2.76211, 22.412431], [-0.000168, -0.000255, -0.18614], [5.524, 5.524, 8.123792], [5.523936, 5.524294, 16.280729], [2.762, 2.762, 8.123792], [2.76195, 2.762263, 16.180679], [5.52403, 5.523898, 3.99756], [5.524, 5.524, 12.185688], [5.523587, 5.524403, 20.356233], [2.762025, 2.761882, 4.150466], [2.762, 2.762, 12.185688], [2.761606, 2.762399, 20.212879], [2.761963, 5.523786, 2.043079], [2.76201, 5.524023, 10.15474], [2.761893, 5.524192, 18.291888], [5.523938, 2.761829, 2.043109], [5.52399, 2.762023, 10.15474], [5.52391, 2.762206, 18.265662], [2.761997, 5.523947, 6.103092], [2.76199, 5.523977, 14.216636], [2e-05, 2.762033, 6.103029], [1e-05, 2.761977, 14.216636], [-3.7e-05, 2.762249, 22.23923], [1.36793, 1.386024, 24.361218], [1.380289, 1.382667, 32.389075], [1.380547, 1.381226, 40.420005], [4.155936, 1.385982, 24.36126], [4.141562, 1.380517, 32.388867], [4.143084, 1.380889, 40.419836], [4.157962, 1.366377, 48.472946], [1.367609, 4.137832, 24.361154], [1.382446, 4.143933, 32.389112], [1.380984, 4.143744, 40.419954], [4.156064, 4.138073, 24.361151], [4.143719, 4.141783, 32.388904], [4.14344, 4.143315, 40.419747], [4.157962, 4.158314, 48.472974], [5.523922, 5.524054, 26.370784], [5.523883, 5.524219, 34.398434], [5.523829, 5.524331, 42.42075], [2.76199, 2.762211, 26.391673], [2.762175, 2.762277, 34.399562], [2.762002, 2.762411, 42.419859], [1.379832, 1.379412, 28.390405], [1.382257, 1.382328, 36.408322], [1.380693, 1.38077, 44.418404], [4.144218, 1.379539, 28.39047], [4.14199, 1.382565, 36.408524], [4.143355, 1.380968, 44.418487], [1.379762, 4.14492, 28.390459], [1.382021, 4.142065, 36.408304], [1.380361, 4.143517, 44.418419], [4.144103, 4.14498, 28.390516], [4.141755, 4.142302, 36.408506], [4.143235, 4.143769, 44.418461], [-5.6e-05, 5.524116, 22.341461], [4.2e-05, 5.524221, 30.392785], [0.000128, 5.524411, 38.418394], [-8.5e-05, 0.000315, 46.433693], [2.761958, 2.762201, 30.386443], [2.761836, 2.762353, 38.417267], [2.761924, 2.762325, 46.409511], [5.523937, 5.524248, 24.385599], [5.524004, 5.524225, 32.38899], [5.523965, 5.524457, 40.406147], [2.761942, 2.762255, 24.332292], [2.762004, 2.762225, 32.38899], [2.761956, 2.762447, 40.420492], [2.761845, 2.761736, -0.048149], [5.523945, 5.524185, 28.391884], [5.524006, 5.524315, 36.408414], [5.52389, 5.524323, 44.400559], [2.761941, 2.762194, 28.373323], [2.762006, 2.762315, 36.408414], [2.761915, 2.762339, 44.423492], [2.761893, 5.524141, 26.371963], [2.762006, 5.524312, 34.39421], [2.761937, 5.524338, 42.415447], [-3.6e-05, 2.762157, 26.383583], [2.3e-05, 2.762241, 34.394219], [-4.2e-05, 2.762369, 42.415485], [2.76194, 5.524168, 22.250138], [2.761961, 5.524169, 30.390575], [2.762006, 5.524318, 38.422618], [2.761886, 5.524258, 46.449999], [5.524009, 2.762238, 30.390037], [5.523989, 2.762389, 38.422609], [5.523918, 2.762446, 46.449993]]}}, "run_times": ["r²SCAN relaxation of a strained layer in the DFT code, 4 runs (20 atoms): 35 to 48 s each on 16 vCPUs (Intel Xeon).", "r²SCAN bands and permittivity of a strained layer in the DFT code, 2 runs (20 atoms): 29 to 137 s each on 16 vCPUs (AMD EPYC, Intel Xeon).", "r²SCAN, HSE06, dielectric-dependent hybrid and spin–orbit levels of a strained layer in the DFT code, 2 runs (20 atoms): 61 to 128 s each on 16 vCPUs (AMD EPYC).", "r²SCAN relaxation of the superlattice (120 atoms): 317 s on 16 vCPUs (AMD EPYC)."]}